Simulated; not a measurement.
{"what": "the Al 2p XPS line, atom by atom", "series": ["the Al 2p line in this stack, by the atom's bonds and depth, with typical atoms of the commonest and the most unlike bondings", "the core lines of amorphous Al₂O₃ between electrodes, by the electrode", "the Al 2p line of Al in each bonding at an interface, from that of the amorphous Al₂O₃ there, by the stack"], "stack": "amorphous Al₂O₃ between TiN(001) electrodes", "model": "The clean cell has 300 atoms and an area of 116 Å², with sides of 10.8 and 10.8 Å. It repeats the electrode and the oxide with no vacuum, so it's a shorted capacitor with two interfaces, whose outer planes of metal are 17.5 Å apart. The electrode is 5 atomic planes of rock-salt TiN(001). It has r²SCAN's lattice. The oxide has its exact formula, with no further oxygen for the electrode. So thin a glass lies partly in layers along the electrodes. In r²SCAN this glass's bands lie about 0.6 eV lower in its middle than near its faces, which a charged defect feels. The learned potential PET-MAD melted the oxide and cooled it over 19 ps to its bulk's density, with springs that kept the electrode whole and the layers from mixing. r²SCAN took one of 3 such stacks, in which less space charge was frozen than in the lowest, tried 14 local disturbances on it (none of the last round lowered it by over 0.06 eV), and relaxed its atoms and period. It is one model, and a real interface has many structures. A barrier comes from a straight line through the oxide's inner potentials, extended towards the metal, though in a glass they can bend. ", "method": "XPS binding energies by ΔSCF in VASP 6.6.1, with plane waves to 420 eV and PAW potentials, in the meta-GGA r²SCAN, the meta-GGA LAK and the GGA PBEsol, each self-consistent. A binding energy is the total energy with one core electron taken from one atom, less the ground state's, with the atoms held. The valence electrons relax about the hole. The hole is spherical and has no spin, and the other core electrons are frozen, so there are no multiplets, spin–orbit splittings, satellites or widths. The structures were relaxed beforehand in our DFT code's r²SCAN. The runs have the one k-point (¼, ¼, 0), 0.2 eV of Gaussian smearing and no spin. The electron goes to the Fermi level, so the cell stays neutral. The hole's periodic images are removed by this study's own model of a Gaussian charge between grounded plates, with the oxide's calculated optical permittivity. The metal's electrons screen the hole, partly on its own atom, whose gain is counted in the bands within about 1 eV of the Fermi level. Holes are made only in the metal and within about 5.5 Å of it, since in so small a cell a further one and its images can pull the oxide's conduction band down to the Fermi level. The PAW files are Al_GW, N, O and Ti_sv. Where mixing didn't settle, a run went on by direct minimisation, and any error from FEXCP is that first try's.", "known_errors": "Against measurements, this study's HSE06 values (r²SCAN's at metals) were off on average by 0.32 eV (28.4%) in 55 shifts of atoms at interfaces or defects (with the right sign in 50 of the 51 of 0.3 eV or more), 0.33 eV (12.1%) in 16 shifts between layers (with the right sign in 16 of the 16 of 0.3 eV or more) and 0.42 eV (42% of a typical shift of 1 eV) in 38 lines counted from another element's or from a metal's Fermi level. Our marks are 25% with nine right signs in ten for each of the first two groups, and 0.5 eV for the third. By those, the first misses. Without GeO₂'s values, whose miss led us to change Ge's PAW file, the first group was 0.29 eV (26.6%) off, and the first misses. 49 more measured values have no calculated one. A measured peak's assignment to a bonding is itself often inferred, and some were measured on another shell, as Ga's and Ge's 3d. As a test of the frozen core, HSE06's shifts between gas molecules were set against all-electron ΔSCF in PySCF: Al 2p was, on average over 2 shifts, 0.15 eV (12%) off. The oxide's binding energies include this model's interface dipole, and are probably too high: against 18 measurements, such stacks' barriers for electrons in our DFT code's HSE06 were 0.8 eV off on average (25%) with oxidised interfaces and 1.3 eV (42%) with stoichiometric ones, mostly too low. In r²SCAN, in two stacks on Ru, a 4 × 4 mesh of k-points lowered the metal's line by 0.12 to 0.13 eV, which can be most of a metal atom's shift, and six of the oxide's by up to 0.06 eV (6% of a shift of 1 eV). In four stacks, twice the area moved eight of the oxide's lines by −0.07 to +0.12 eV. It raised most those whose hole draws part of an electron into the oxide, as happens where the barrier is low. ", "notes": ["No value is given where the hole and its periodic images pull an empty level of the oxide down to the Fermi level, and so draw electrons from the metal, which sudden photoemission need not do. That is so in r²SCAN, LAK and PBEsol for Al204."], "conventions": "A shift is positive where the binding energy is higher, and counts from a layer's mean line in the clean stack: Al 2p from that of the amorphous Al₂O₃. A mean line is that of the layer's regular inner atoms, with their mean initial state and the mean screening of up to three of them. In the oxide they are those 3 to 5.5 Å from the metal, which screens them more than it would a thick film, and so unevenly that this zero is uncertain by a few tenths of an eV. A shift's initial-state part is that of the core's Kohn–Sham level in the ground state, and its final-state part is the rest, which comes from how the hole is screened. Each binding energy is calculated as a difference from the same line in a gas, and put on an absolute scale by the measured Al 2p at 79.33 eV in Al(C₅H₇O₂)₃ (as given in Schaaf, Lawrence Berkeley Laboratory preprint LBL-4176, 1975, on an old scale that is probably about 0.2 eV low). A shift uses no measured value. Bader charges are our DFT code's, in r²SCAN, without the hole. Atoms keep their numbers in the clean stack. A depth counts from the plane that divides two layers, which an interface's own atoms can lie on either side of.", "mean_lines": [{"line": "Al 2p", "layer": "amorphous Al₂O₃", "inner_atoms": 18, "of_which_a_hole_counts_in_the_mean": 3, "shift_eV": "the zero", "Al 2p binding energy from the Fermi level, eV": {"r²SCAN": 76.13, "LAK": 76.25, "PBEsol": 75.88}, "standard_deviation_of_their_initial_state_shifts_in_PBEsol_eV": 0.4, "part of the line that is screening by the other layers, in the continuum model, eV": -0.47}], "atoms_with_a_hole": [{"atom": "Al189", "place": "2.0 Å into the amorphous Al₂O₃ from the electrode's outer plane at interface 1", "bonds_angstrom": {"O145": 1.811, "O288": 1.823, "O138": 1.928, "N122": 1.93, "O248": 1.985}, "bader_charge": 2.58, "Al 2p shift, eV": {"r²SCAN": -0.76, "LAK": -0.74, "PBEsol": -0.7}, "parts_of_PBEsol's_shift_eV": {"initial_state": -0.26, "final_state": -0.44}, "Al 2p binding energy from the Fermi level, eV": {"r²SCAN": 75.38, "LAK": 75.51, "PBEsol": 75.19}, "its_gain_of_electrons_with_the_hole_in_r²SCAN": 0.04}, {"atom": "Al171", "place": "2.1 Å into the amorphous Al₂O₃ from the electrode's outer plane at interface 1", "bonds_angstrom": {"O213": 1.857, "O162": 1.891, "N107": 1.915, "O262": 1.931, "O233": 1.99}, "bader_charge": 2.57, "Al 2p shift, eV": {"r²SCAN": -0.23, "LAK": -0.21, "PBEsol": -0.2}, "parts_of_PBEsol's_shift_eV": {"initial_state": 0.35, "final_state": -0.55}, "Al 2p binding energy from the Fermi level, eV": {"r²SCAN": 75.9, "LAK": 76.04, "PBEsol": 75.68}, "its_gain_of_electrons_with_the_hole_in_r²SCAN": 0.1}, {"atom": "Al195", "place": "2.3 Å into the amorphous Al₂O₃ from the electrode's outer plane at interface 1", "bonds_angstrom": {"O238": 1.936, "O287": 1.941, "O181": 1.994, "N115": 2.038, "O220": 2.064, "O260": 2.078}, "bader_charge": 2.58, "Al 2p shift, eV": {"r²SCAN": 0.03, "LAK": 0.06, "PBEsol": 0.03}, "parts_of_PBEsol's_shift_eV": {"initial_state": 0.59, "final_state": -0.56}, "Al 2p binding energy from the Fermi level, eV": {"r²SCAN": 76.17, "LAK": 76.31, "PBEsol": 75.92}, "its_gain_of_electrons_with_the_hole_in_r²SCAN": 0.11}, {"atom": "Al166", "place": "2.7 Å into the amorphous Al₂O₃ from the electrode's outer plane at interface 1", "bonds_angstrom": {"O214": 1.786, "O229": 1.787, "O287": 1.79, "O248": 1.824}, "bader_charge": 2.58, "Al 2p shift, eV": {"r²SCAN": -0.04, "LAK": -0.03, "PBEsol": 0.01}, "parts_of_PBEsol's_shift_eV": {"initial_state": 0.18, "final_state": -0.17}, "Al 2p binding energy from the Fermi level, eV": {"r²SCAN": 76.1, "LAK": 76.22, "PBEsol": 75.89}, "its_gain_of_electrons_with_the_hole_in_r²SCAN": 0.08}, {"atom": "Al202", "place": "4.1 Å into the amorphous Al₂O₃ from the electrode's outer plane at interface 1", "bonds_angstrom": {"O268": 1.837, "O164": 1.849, "O213": 1.906, "O147": 1.968, "O162": 2.034, "O256": 2.184}, "bader_charge": 2.6, "Al 2p shift, eV": {"r²SCAN": 0.44, "LAK": 0.49, "PBEsol": 0.37}, "parts_of_PBEsol's_shift_eV": {"initial_state": 0.41, "final_state": -0.04}, "Al 2p binding energy from the Fermi level, eV": {"r²SCAN": 76.58, "LAK": 76.74, "PBEsol": 76.25}, "its_gain_of_electrons_with_the_hole_in_r²SCAN": 0.05}, {"atom": "Al204", "place": "4.3 Å into the amorphous Al₂O₃ from the electrode's outer plane at interface 1", "bonds_angstrom": {"O190": 1.91, "O220": 1.943, "O162": 1.957, "O276": 1.966, "O286": 1.968}, "bader_charge": 2.58}, {"atom": "Al242", "place": "4.9 Å into the amorphous Al₂O₃ from the electrode's outer plane at interface 2", "bonds_angstrom": {"O205": 1.737, "O172": 1.763, "O291": 1.771, "O300": 1.778}, "bader_charge": 2.57, "Al 2p shift, eV": {"r²SCAN": -0.44, "LAK": -0.44, "PBEsol": -0.42}, "parts_of_PBEsol's_shift_eV": {"initial_state": -0.5, "final_state": 0.08}, "Al 2p binding energy from the Fermi level, eV": {"r²SCAN": 75.7, "LAK": 75.81, "PBEsol": 75.47}, "its_gain_of_electrons_with_the_hole_in_r²SCAN": 0.02}, {"atom": "Al174", "place": "4.0 Å into the amorphous Al₂O₃ from the electrode's outer plane at interface 2", "bonds_angstrom": {"O203": 1.757, "O140": 1.764, "O184": 1.796, "O274": 2.042, "O230": 2.126}, "bader_charge": 2.58, "Al 2p shift, eV": {"r²SCAN": -0.1, "LAK": -0.09, "PBEsol": -0.07}, "parts_of_PBEsol's_shift_eV": {"initial_state": -0.12, "final_state": 0.05}, "Al 2p binding energy from the Fermi level, eV": {"r²SCAN": 76.04, "LAK": 76.16, "PBEsol": 75.81}, "its_gain_of_electrons_with_the_hole_in_r²SCAN": 0.01}, {"atom": "Al177", "place": "3.9 Å into the amorphous Al₂O₃ from the electrode's outer plane at interface 2", "bonds_angstrom": {"O203": 1.868, "O226": 1.882, "O139": 1.891, "O201": 1.944, "O290": 2.0, "O223": 2.189}, "bader_charge": 2.6, "Al 2p shift, eV": {"r²SCAN": 0.05, "LAK": 0.09, "PBEsol": 0.04}, "parts_of_PBEsol's_shift_eV": {"initial_state": 0.08, "final_state": -0.04}, "Al 2p binding energy from the Fermi level, eV": {"r²SCAN": 76.19, "LAK": 76.34, "PBEsol": 75.92}, "its_gain_of_electrons_with_the_hole_in_r²SCAN": 0.03}, {"atom": "Al267", "place": "2.7 Å into the amorphous Al₂O₃ from the electrode's outer plane at interface 2", "bonds_angstrom": {"O176": 1.729, "O140": 1.765, "O136": 1.783, "O222": 1.797}, "bader_charge": 2.58, "Al 2p shift, eV": {"r²SCAN": -0.85, "LAK": -0.88, "PBEsol": -0.73}, "parts_of_PBEsol's_shift_eV": {"initial_state": -0.71, "final_state": -0.02}, "Al 2p binding energy from the Fermi level, eV": {"r²SCAN": 75.28, "LAK": 75.37, "PBEsol": 75.16}, "its_gain_of_electrons_with_the_hole_in_r²SCAN": 0.01}, {"atom": "Al246", "place": "2.1 Å into the amorphous Al₂O₃ from the electrode's outer plane at interface 2", "bonds_angstrom": {"O209": 1.799, "O283": 1.875, "O221": 1.89, "O222": 2.024, "N7": 2.055, "O187": 2.062}, "bader_charge": 2.59, "Al 2p shift, eV": {"r²SCAN": -0.99, "LAK": -0.98, "PBEsol": -0.91}, "parts_of_PBEsol's_shift_eV": {"initial_state": -0.53, "final_state": -0.38}, "Al 2p binding energy from the Fermi level, eV": {"r²SCAN": 75.14, "LAK": 75.27, "PBEsol": 74.98}, "its_gain_of_electrons_with_the_hole_in_r²SCAN": 0.03}, {"atom": "Al227", "place": "2.1 Å into the amorphous Al₂O₃ from the electrode's outer plane at interface 2", "bonds_angstrom": {"O203": 1.749, "O264": 1.756, "O275": 1.816, "N10": 1.885}, "bader_charge": 2.55, "Al 2p shift, eV": {"r²SCAN": -1.05, "LAK": -1.08, "PBEsol": -0.9}, "parts_of_PBEsol's_shift_eV": {"initial_state": -0.45, "final_state": -0.45}, "Al 2p binding energy from the Fermi level, eV": {"r²SCAN": 75.08, "LAK": 75.17, "PBEsol": 74.98}, "its_gain_of_electrons_with_the_hole_in_r²SCAN": 0.06}], "agreement_of_the_functionals_on_those_shifts": {"margin": 0.1, "all methods": {"on_each_atom's_sign": {"agree": 7, "disagree": 0, "too_close_to_tell": 4}, "on_each_pair's_order": {"agree": 47, "disagree": 0, "too_close_to_tell": 8}}, "LAK against r²SCAN": {"on_each_atom's_sign": {"agree": 7, "disagree": 0, "too_close_to_tell": 4}, "on_each_pair's_order": {"agree": 48, "disagree": 0, "too_close_to_tell": 7}, "mean_difference": 0.0118, "mean_absolute_difference_as_percent_of_the_mean_size": 5.0, "mean_absolute_difference_in_changes_between_atoms_as_percent_of_their_mean_size": 5.0}, "PBEsol against r²SCAN": {"on_each_atom's_sign": {"agree": 7, "disagree": 0, "too_close_to_tell": 4}, "on_each_pair's_order": {"agree": 48, "disagree": 0, "too_close_to_tell": 7}, "mean_difference": 0.0418, "mean_absolute_difference_as_percent_of_the_mean_size": 12.4, "mean_absolute_difference_in_changes_between_atoms_as_percent_of_their_mean_size": 12.2}}, "PBEsol's initial-state shifts of all the Al atoms, with no hole": [{"layer": "amorphous Al₂O₃", "bonded_to": "three O and one N", "atoms": 1, "mean_eV": -0.45}, {"layer": "amorphous Al₂O₃", "bonded_to": "four O and one N", "atoms": 8, "mean_eV": -0.06, "range_eV": [-0.52, 0.35]}, {"layer": "amorphous Al₂O₃", "bonded_to": "five O and one N", "atoms": 5, "mean_eV": 0.06, "range_eV": [-0.53, 0.59]}, {"layer": "amorphous Al₂O₃", "bonded_to": "four O", "atoms": 33, "mean_eV": 0.02, "range_eV": [-0.73, 0.81]}, {"layer": "amorphous Al₂O₃", "bonded_to": "five O", "atoms": 14, "mean_eV": 0.44, "range_eV": [-0.12, 1.09]}, {"layer": "amorphous Al₂O₃", "bonded_to": "six O", "atoms": 7, "mean_eV": 0.03, "range_eV": [-0.44, 0.41]}], "median minutes for one hole on 32 CPUs, with each functional starting from the last one's orbitals": {"PBEsol": 11.0, "r²SCAN": 6.5, "LAK": 5.3}, "run_times": ["single points of the ground state in VASP, in PBEsol, then r²SCAN, then LAK (300 atoms): 1,849 s on 32 vCPUs (Intel Xeon).", "single points with a core hole in VASP, in PBEsol, then r²SCAN, then LAK, 12 runs (300 atoms): 761 to 2,488 s each on 32 vCPUs (AMD EPYC, Intel Xeon)."]}